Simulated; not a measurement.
{"property": "capture of carriers at a defect's level", "host": "α-quartz SiO₂", "formula": "SiO2", "space_group": "P3_221", "defect": "F on a site of O next to an interstitial H", "symbol": "F_O–H_i", "level": "(-1/-2)", "series": ["Capture at the levels of F_O–H_i in α-quartz SiO₂", "Capture at the (-1/-2) level of F_O in α-quartz SiO₂, alone and with a neighbouring defect", "Capture at the (-1/-2) level of H_i in α-quartz SiO₂, alone and with a neighbouring defect"], "method": "Every value is calculated by DFT, and not measured, in our plane-wave PAW DFT code. Each is under its method's name: the screened hybrid HSE06; DD-r²SCAN, which is r²SCAN with a share of 1/ε∞ = 0.417 of unscreened exact exchange; the middle-range hybrid HISS; or plain r²SCAN, whose gap is too narrow. The cell has 144 sites, on r²SCAN's lattice, with one mean-value k-point and smooth cutoffs centred on 510 eV (HSE06 and HISS) and 570 eV (DD-r²SCAN and r²SCAN). Each charge's start came from a search of many sites, shapes and spins in r²SCAN and HSE06, on an earlier build. HSE06 relaxed those starts. To find two states that a downhill path joins, one charge's structure is then given the other charge and relaxed. Each method relaxed both states at those spins, and followed each along the line through the minima, with closed shells kept unpolarised. Lower electronic states were searched for at both minima's structures, and not at the other points. The points take a looser SCF tolerance than the default, which moved a test's energy by under 0.2 meV. Where the carrier leaves its orbital on the defect, the difference of the two curves is extended as a straight line. Levels have Kumagai and Oba's correction (Phys. Rev. B 89, 195205), and count from that method's own band edges. The ions beyond the cell are added, as a second vibration that a point charge displaces, to the relaxation energies, Huang–Rhys factors, light, barriers and cross-sections. Cross-sections follow Alkauskas, Yan and Van de Walle (Phys. Rev. B 90, 075202), on each method's anharmonic curves. All take HSE06's electron–phonon coupling with the bands within 26 meV of the edge, uncorrected for the cell's charge, and a point charge's Sommerfeld factor at HSE06's harmonic mean mass. That analysis is by our own code. There is no spin–orbit coupling, dispersion term, vibrational entropy or narrowing of the gap by vibrations.", "lab_check": {"result": "This kind missed most of the marks that were set before it was compared with measurements. Only its levels passed. The figures are HSE06's, mostly for Si, Ge and GaN, and no gate oxide or silicon nitride was checked.", "levels": "Passed in HSE06 and DD-r²SCAN, and missed in the other two. 55 of 57 were found, and missed by 0.13 eV on average (10% of the gap), and by up to 0.67. DD-r²SCAN's missed by 0.13, HISS's by 0.18 and r²SCAN's by 0.28. Differences within a host missed by 0.14 eV, which is 90% of their mean size, though those over 0.2 eV had the right sign in 93% of pairs. The only three in oxides (Ga₂O₃ and ZnO) were all about 0.4 eV too shallow (34 to 71% of their depth). HSE06's gaps of GaN and AlN are 8% too narrow, and the other hybrids' 5 to 16% too wide. Oxides' gaps may be further off.", "relaxation_energies": "Missed. 20 were too large by 0.17 eV on average (53% of the measured mean), as an offset and not a factor, and the other hybrids' were larger still. In GaN about 0.07 eV of that comes from how the measured ones are defined. Changes within a host were good to 28%, and those over 0.1 eV had the right sign in 96% of pairs. Ten phonon energies were 37% too low, largely as they leave out the ions beyond the cell.", "light": "Missed. All 16 energies were too low, by 0.45 eV on average (17%; DD-r²SCAN's missed by 12% and HISS's by 11%) and by up to 1.3 in ZnO, though changes over 0.2 eV within a host all had the right sign. Ten widths in GaN were within 11% on average, but their order was unreliable.", "cross_sections": "Missed badly. 30 of 44 got a value. The 16 that release under three times their relaxation energy were off by a median factor of 10, and by up to 10⁵. The other 14 were off by a median factor of about 6,000, and by up to 10¹⁰ or more, nearly all too low, as were all 7 at attractive centres.", "barriers": "Missed. The cross-sections' own had a value for only 11, which missed by 0.02 eV on average, or as much as their size. Of the 16 classical barriers on the curves, 8 were under 0.1 eV, and the rest were 0.12 to 2.3 eV. So a high barrier or a small cross-section here doesn't show that the real capture is slow."}, "known_error": "A random sample, of 69 levels of 25 defects, was repeated in HSE06 in a cell about twice as large, at one k-point. In gaps over 2 eV the levels moved by 0.3% of the gap on average, the relaxation energies by 1.5% of their mean and the barriers by 5% of theirs. In narrower gaps those were 1.3%, 7% and 27%, the last mostly in a few cases. Cross-sections typically moved under twofold, but at worst by over 10⁵ (in Ge). By the later, fuller set of those repeats, about one in nine distances between the minima, and one in seven Huang–Rhys factors, moved by 10% or more. Searching 26 crossings in all coordinates changed their barriers by about 20% of their mean, and lowered 5 by over 0.1 eV. In a small cell, VASP's HSE06 repeated 172 sums of the two relaxation energies to 0.3% of their mean in the wider gaps, and to 0.5% in the narrower. In one more it ended in another electronic state, and was 55% higher. A barrier that rests on an extended curve is rough. Searching 61 defects again, with three times the random moves, found a lower state at 7 of their 183 stable charges (4%).", "definitions": "Q is the mass-weighted distance along the straight line from the higher charge's minimum (x = 0) to the lower's (x = 1). A charge's relaxation energy is its energy at the other's structure above its own minimum. Its phonon energy is from the cell's curvature along Q about that minimum, and its Huang–Rhys factor counts the phonons in its relaxation. A barrier on the curves is the least classical energy at which the two states meet, with the carrier at its band's edge. Tunnelling or a crossing off the line can make a real activation energy far lower, and a repulsive centre's field adds to it. Marcus's is (released − λ)²/4λ, for the mean relaxation energy λ, where the two are within twofold. A capture is inverted if it releases more than the final charge's relaxation energy. Light's energies are vertical ones, between the level and that band's edge. They're given where they lie in the gap and both charges keep the carrier on the defect, and don't show that it glows. A width is at half height, for a Gaussian. It takes one vibration along the line for all those in the cell, and so is narrower than they would give wherever soft and stiff ones both take part. A cross-section is for direct capture by many phonons alone, into one final structure, and is the coefficient over √(3kT/m), with the density-of-states mass. It leaves out capture through excited or hydrogen-like states, other vibrations, Auger capture and light, so a real one can be far larger. The carrier is taken to be in its band, though many oxides trap holes by themselves. A host's atom between the sites, with an empty site beside it, has sometimes just swung aside by about 1 Å, with its bonds whole. A small v is a vacancy.", "notes_with_values_in_HSE06_unless_they_name_another_method": ["Some of these results are doubtful; see the notes after them."], "band_gap_eV": {"HSE06": 7.82, "DD-r²SCAN": 10.58, "HISS": 8.97, "r²SCAN": 6.61}, "level_above_valence_band_eV": {"HSE06": 6.3, "DD-r²SCAN": 8.2, "HISS": 7.09, "r²SCAN": 5.48}, "distance_between_the_minima_u½Å": {"HSE06": 3.89, "DD-r²SCAN": 3.56, "HISS": 3.87, "r²SCAN": 3.85}, "longest_move_of_an_atom_Å": {"HSE06": 0.68, "DD-r²SCAN": 0.67, "HISS": 0.69, "r²SCAN": 0.66}, "part_of_each_relaxation_energy_from_ions_beyond_the_cell_eV": 0.33, "states": [{"charge": -1, "net_spin_μB": 1, "structure_in_HSE06": "One F lies between the sites, with 1 Si at 1.67 Å and 1 H at 2.17 Å. One H lies between the sites, with 2 Si at 1.63 to 1.83 Å. A 2-fold site of O is empty, 1.50 Å from the F and 1.42 Å from the H. Those two atoms are 2.17 Å apart.", "relaxation_energy_eV": {"HSE06": 1.78, "DD-r²SCAN": 1.93, "HISS": 1.92, "r²SCAN": 1.72}, "phonon_energy_meV": {"HSE06": 31, "DD-r²SCAN": 34, "HISS": 32, "r²SCAN": 30}, "Huang_Rhys_factor": {"HSE06": 50.0, "DD-r²SCAN": 49.0, "HISS": 52.0, "r²SCAN": 48.0}}, {"charge": -2, "net_spin_μB": 0, "structure_in_HSE06": "One F lies between the sites, with 1 Si at 1.71 Å. One H lies between the sites, with 1 Si at 1.54 Å. A 2-fold site of O is empty, 1.73 Å from the F and 1.98 Å from the H. Those two atoms are 2.33 Å apart. Of the host's other atoms, these have drawn together: Si–Si from 3.06 to 2.43 Å.", "relaxation_energy_eV": {"HSE06": 2.13, "DD-r²SCAN": 2.25, "HISS": 2.26, "r²SCAN": 2.05}, "phonon_energy_meV": {"HSE06": 33, "DD-r²SCAN": 37, "HISS": 34, "r²SCAN": 33}, "Huang_Rhys_factor": {"HSE06": 57.0, "DD-r²SCAN": 54.0, "HISS": 59.0, "r²SCAN": 55.0}}], "electron_capture": {"reaction": "F_O–H_i(-1) + e⁻ → F_O–H_i(-2)", "centre": "repulsive", "energy_released_eV": {"HSE06": 1.52, "DD-r²SCAN": 2.38, "HISS": 1.88, "r²SCAN": 1.13}, "barrier_on_the_curves_eV": {"HSE06": 0.04, "DD-r²SCAN": 0.0, "HISS": 0.02}, "Marcus's_barrier_eV": {"HSE06": 0.02, "DD-r²SCAN": 0.01, "HISS": 0.0, "r²SCAN": 0.08}, "emitted_light_eV": {"DD-r²SCAN": 0.13}, "absorbed_light_that_frees_the_carrier_eV": {"HSE06": 3.31, "DD-r²SCAN": 4.31, "HISS": 3.8, "r²SCAN": 2.84}, "doubts_on_the_cross_section": "A point charge overstates the repulsion of so heavy or weakly screened a carrier.", "direct_multiphonon_cross_section_at_300_K_cm²": {"HSE06": 3.4e-19, "DD-r²SCAN": 1.3e-18, "HISS": 9e-19, "r²SCAN": 3.5e-20}, "its_range_among_the_hybrids_in_decades": 0.6, "in_HSE06": {"coupling_eV_per_u½Å": 0.053, "coupling_taken_at": "F_O–H_i(-2)", "Sommerfeld_factor_at_300_K": 3.5e-05, "coefficient_at_300_K_cm³_per_s": 5.7e-12, "cross_section_cm²": {"150 K": 1.1e-20, "450 K": 1.7e-18}, "its_activation_energy_near_300_K_eV": 0.11}}, "hole_capture": {"reaction": "F_O–H_i(-2) + h⁺ → F_O–H_i(-1)", "centre": "attractive", "energy_released_eV": {"HSE06": 6.3, "DD-r²SCAN": 8.2, "HISS": 7.09, "r²SCAN": 5.48}, "barrier_rests_on_an_extended_curve_in": "HSE06, DD-r²SCAN, HISS and r²SCAN", "barrier_on_the_curves_eV": {"HSE06": "over 2.5", "DD-r²SCAN": "over 2.5", "HISS": "over 2.5", "r²SCAN": "over 2.5"}, "Marcus's_barrier_eV": {"HSE06": 2.41, "DD-r²SCAN": "over 2.5", "HISS": "over 2.5", "r²SCAN": 1.71}, "emitted_light_eV": {"HSE06": 4.52, "DD-r²SCAN": 6.27, "HISS": 5.17, "r²SCAN": 3.76}, "its_width_at_0_K_eV": {"HSE06": 0.63, "DD-r²SCAN": 0.67, "HISS": 0.65, "r²SCAN": 0.62}, "absorbed_light_that_frees_the_carrier_eV": {"DD-r²SCAN": 10.46}, "doubts_on_the_cross_section": "In HSE06 the capture releases over three times its relaxation energy, where one vibration gives far too little, and other routes usually take over. An attractive centre often captures much faster through its hydrogen-like states.", "direct_multiphonon_cross_section_at_300_K_cm²": {"HSE06": "under 1e-24", "DD-r²SCAN": "under 1e-24", "HISS": "under 1e-24", "r²SCAN": "under 1e-24"}, "in_HSE06": {"coupling_eV_per_u½Å": 0.027, "coupling_taken_at": "F_O–H_i(-1)", "Sommerfeld_factor_at_300_K": 130.0}}, "agreement_between_methods": {"the_level_lies": {"in the gap's upper half": "HSE06, DD-r²SCAN, HISS and r²SCAN"}, "the_lower_barrier_on_the_curves_is": {"the electron's": "HSE06, DD-r²SCAN, HISS and r²SCAN"}, "the_electron's_capture_is": {"not inverted": "HSE06, HISS and r²SCAN", "inverted": "DD-r²SCAN"}, "the_hole's_capture_is": {"inverted": "HSE06, DD-r²SCAN, HISS and r²SCAN"}, "range_of_λ_among_the_hybrids_as_percent_of_its_mean": 7}, "atoms_in_HSE06": {"orbital_that_takes_the_carrier": "By Löwdin's projections at x = 0.5 and one k-point, which can make like atoms differ, it has 41% on Si2 (mostly p), 21% on H1 (mostly s), 14% on Si1 (mostly p) and 6% on O4 (mostly p), and 0% on the half of the atoms that is furthest from the defect.", "bonds_and_near_distances_that_change_most_Å_from_-1_to_-2": ["H1–Si2 1.83 → 2.49", "Si2–Si1 2.593 → 2.427", "Si1–H1 1.628 → 1.536", "O3–Si1 1.672 → 1.759", "Si1–O1 1.684 → 1.767", "O2–Si1 1.708 → 1.781", "Si1–F1 1.669 → 1.713"], "columns": "atom | place at x = 0, in Å from the defect's middle | move to x = 1, in Å | moments at x = 0 and 1, in μB | Bader charges likewise", "nearest_atoms": ["F1 | 0.84 -0.74 0.28 | 0.01 -0.19 -0.31 | 0.04 0.00 | -0.90 -0.91", "H1 | -0.82 0.24 -0.71 | 0.10 -0.08 -0.67 | 0.15 0.00 | -0.68 -0.71", "Si1 | 0.74 0.68 -0.59 | -0.19 -0.05 -0.08 | 0.18 0.00 | 3.23 3.13", "Si2 | -1.36 0.87 0.92 | 0.12 -0.01 0.04 | 0.38 0.00 | 2.53 1.89", "O1 | 2.16 1.24 0.12 | -0.18 -0.03 0.08 | 0.02 0.00 | -1.67 -1.66", "O2 | 0.33 2.23 -1.20 | -0.03 0.08 -0.04 | 0.03 0.00 | -1.67 -1.66", "O3 | 1.19 0.01 -2.06 | 0.27 0.20 -0.06 | 0.02 0.00 | -1.67 -1.66", "O4 | -1.38 1.86 2.25 | 0.00 -0.01 0.07 | 0.09 0.00 | -1.68 -1.69"]}, "curves_in_HSE06": {"columns": "x | Q in u½Å | the cell's energy in eV above its own minimum, of F_O–H_i(-1) | of F_O–H_i(-2). Brackets mark a point that the curve leaves out, as one charge's electrons are changing their state there or before it, and a dash one that wasn't obtained.", "points": ["-1.02 | -3.98 | 2.696 | –", "-0.81 | -3.16 | 1.470 | (4.653)", "-0.57 | -2.21 | 0.638 | (3.728)", "-0.29 | -1.14 | 0.156 | (2.811)", "0.00 | 0.00 | 0.000 | 1.801", "0.17 | 0.65 | 0.046 | 1.279", "0.33 | 1.30 | 0.178 | 0.832", "0.50 | 1.94 | 0.391 | 0.475", "0.67 | 2.59 | 0.678 | 0.213", "0.83 | 3.24 | 1.033 | 0.054", "1.00 | 3.89 | 1.451 | 0.000", "1.27 | 4.93 | 2.248 | 0.145", "1.55 | 6.01 | 3.213 | 0.606", "1.83 | 7.10 | 4.338 | 1.402", "2.12 | 8.25 | (5.703) | 2.594"]}, "host_crystal": {"primitive_cell_Å": ["4.9192 0.0000 0.0000", "-2.4596 4.2602 0.0000", "0.0000 0.0000 5.4160"], "supercell_matrix": [[-2, 1, 0], [-2, -3, 0], [2, 1, 2]], "nearest_image_Å": 13, "means_over_directions_in_r²SCAN": {"optical_permittivity": 2.4, "static_permittivity": 4.5, "mean_longitudinal_optical_phonon_meV": 124}, "masses_of_one_band_and_valley_in_HSE06": {"electron": {"density_of_states": 0.49, "harmonic_mean": 0.49}, "hole": {"density_of_states": 4.2, "harmonic_mean": 3.0}}}, "notes_on_the_results": {"notes_with_values_in_HSE06_unless_they_name_another_method": ["In F_O–H_i(-1), F has left its site.", "F_O–H_i(-1) is never the lowest charge (a negative U), by at least 0.98 eV: 0 and -2 are equal at 7.28 eV from the valence band's edge.", "In F_O–H_i(-2), F has left its site.", "In the search for starts this pair at -2 lay above its separated parts at every Fermi level, so there it isn't bound, and would last only while they can't move.", "In HSE06, DD-r²SCAN, HISS and r²SCAN an atom moves by over 0.6 Å, so one straight vibration describes the change only roughly.", "A level that involves a strongly relaxed state can depend on the cell. "]}, "run_times": ["HSE06 relaxation and search for lower electronic states in our DFT code, 3 runs (145 atoms): 18 to 22 s each on one H100.", "HSE06 in our DFT code: both charges' relaxations, the points of both curves, and the searches for lower electronic states (145 atoms): 129 s on one H100.", "HSE06 relaxation of the perfect supercell, and band edges in the primitive cell, in our DFT code (144 atoms): 15 s on one H200.", "HSE06 electron–phonon couplings with the band edges in our DFT code (145 atoms): 114 s on one H100.", "DD-r²SCAN in our DFT code: both charges' relaxations, the points of both curves, and the searches for lower electronic states (145 atoms): 220 s on one H100.", "DD-r²SCAN relaxation of the perfect supercell, and band edges in the primitive cell, in our DFT code (144 atoms): 16 s on one H200.", "HISS in our DFT code: both charges' relaxations, the points of both curves, and the searches for lower electronic states (145 atoms): 191 s on one H100.", "HISS relaxation of the perfect supercell, and band edges in the primitive cell, in our DFT code (144 atoms): 24 s on one H200.", "r²SCAN in our DFT code: both charges' relaxations, the points of both curves, and the searches for lower electronic states (145 atoms): 780 s on 32 vCPUs (AMD EPYC 9755).", "r²SCAN relaxation of the perfect supercell, and band edges in the primitive cell, in our DFT code (144 atoms): 10 s on 32 vCPUs (AMD EPYC)."]}